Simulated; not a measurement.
{"formula": "Rb2TeCl2F4", "space_group": "I4/mmm", "property": "electric field gradients and quadrupole couplings", "method": {"name": "r²SCAN+rVV10", "program": "dft", "known_error": "In our tests on 74 crystals, 83 quadrupole couplings of various elements lay typically 10% from the measured ones, and within 25% four times in five, though small ones can be far off."}, "notes": ["The gradients are for atoms at rest. Vzz is the tensor's principal value of largest size. A coupling is the size of eQVzz/h, for the isotope's tabulated quadrupole moment Q (Stone, IAEA, INDC(NDS)-0833, 2021).", "Spin–orbit coupling is left out, which can move the gradients at and beside Te. In our tests it moved some heavy elements' by next to nothing, and Bi's in Bi₂Se₃ by over half.", "The remaining notes are on the crystal's structure and ground state.", "The gap of a halide in r²SCAN+rVV10 is typically 25 to 35% too narrow, by our tests.", "With spin–orbit coupling a gap in r²SCAN+rVV10 is usually too narrow, so it needn't be nearer the real one than the gap without."], "structure": {"cell": {"a": 7.095, "c": 9.332}, "sites": [["Rb", "4d", 0, 0.5, 0.25], ["Te", "2a", 0, 0, 0], ["Cl", "4e", 0, 0, 0.2793], ["F", "8i", 0.2897, 0, 0]], "relaxed_in": "r²SCAN+rVV10", "starting_structure": "a calculated one, made by putting other elements into a structure from the Materials Project or the Crystallography Open Database and relaxing it with the learned potential PET-OMat"}, "values": {"sites": {"Rb": {"Vzz_1e21_V_per_m2": -6.69, "asymmetry": 0.0, "isotope": "87Rb", "quadrupole_coupling_size_MHz": 21.6, "highest_NQR_line_MHz": 10.8}, "Te": {"Vzz_1e21_V_per_m2": -12.2, "asymmetry": 0.0}, "Cl": {"Vzz_1e21_V_per_m2": 12.7, "asymmetry": 0.0, "Vzz_axis": "along c (towards a neighbouring Te)", "isotope": "35Cl", "quadrupole_coupling_size_MHz": 25.0, "highest_NQR_line_MHz": 12.5}, "F": {"Vzz_1e21_V_per_m2": 8.88, "asymmetry": 0.07}}}, "ground_state": {"method": "r²SCAN+rVV10", "program": "dft", "energy_above_hull_meV_per_atom": 88, "magnetic_order": "none"}, "notes_on_the_results": {"notes": ["By Löwdin's projections, Cl's p orbital along the axis of Vzz holds 1.66 electrons, and the two across it 1.94 each on average. These counts move charge from anions to cations, so they compare only between sites with like neighbours, and to about 0.03 electron. In our tests such counts followed large changes of a gradient, but not always those of about 10%."]}, "run_times": {"this_property": ["r²SCAN+rVV10 single point with electric field gradients (9 atoms, 192 k-points): 20 s on 4 vCPUs (Intel Xeon).", "r²SCAN+rVV10 single point (9 atoms, 192 k-points): 23 s on 4 vCPUs (Intel Xeon).", "Together these used 2.9 vCPU-minutes."]}}